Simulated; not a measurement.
{"formula": "FeB", "space_group": "Pnma", "property": "shifts of the vibrations at Γ with pressure", "method": {"name": "harmonic modes at Γ, from force constants by displacements in r²SCAN, in cells with 2% less and more volume, with the shape and atoms relaxed, in the same magnetic order", "program": "The DFT code, with our own scripts for the modes and their slopes", "known_error": "In our only test on a metal, Sb, the slope was nearly twice the measured one, while in 14 insulators without moments, half of 62 measured slopes, all under 10 cm⁻¹ per GPa, were met within 0.4."}, "notes": ["A Grüneisen parameter is −d ln ν/d ln V, and a slope is that times the frequency over the bulk modulus, both at zero pressure and 0 K.", "In our tests on 20 non-magnetic metals in r²SCAN, 1.5 times the k-points along each axis changed the highest line's Grüneisen parameter by 3% or less in 18, and by 10 and 14% in the other two.", "The magnetic order lowers the symmetry, and so splits some lines. Their means are given.", "In our tests, two codes' Grüneisen parameters differed by up to 0.15 for lines above 170 cm⁻¹, and mostly by up to 0.4 for those from 90 to 150, and none under 90 was compared.", "The k-points can move a metal's low modes far: in our tests a denser mesh raised one by half in one metal, and made a large imaginary one real in another.", "The remaining notes are on the crystal's structure and ground state.", "A real form can lie above another if it is made at high pressure or temperature. DFT can also misrank two forms, as r²SCAN puts rutile above anatase, and hcp Co above bcc.", "r²SCAN puts the magnetic metals Cr, Fe and Co too low in energy beside many of their compounds, so one that has been made can seem unstable, most of all where that element is among its competing phases.", "r²SCAN can give a metal moments that are too large, or that the real one lacks, and can choose the wrong order."], "caution": "Some of these results are doubtful; see the notes after them.", "structure": {"cell": {"a": 5.488, "b": 2.926, "c": 4.05}, "sites": [["Fe", "4c", 0.1806, 0.25, 0.1207], ["B", "4c", 0.0357, 0.25, 0.6155]], "relaxed_in": "r²SCAN", "starting_structure": "a measured one from the Crystallography Open Database"}, "values": {"highest_mode_slope_cm-1_per_GPa": 2.9, "highest_mode_gruneisen_parameter": 0.84, "least_gruneisen_parameter_of_modes_from_50_cm-1": 0.84, "modes": [{"frequency_cm-1": 211, "symmetry": "B1u", "allowed_in": "infrared", "gruneisen_parameter": 0.95, "slope_cm-1_per_GPa": 0.8, "kinetic_energy_and_motion": "Fe 93%"}, {"frequency_cm-1": 215, "symmetry": "B3g", "allowed_in": "Raman", "gruneisen_parameter": 1.62, "slope_cm-1_per_GPa": 1.5, "kinetic_energy_and_motion": "Fe 100%"}, {"frequency_cm-1": 222, "symmetry": "Ag", "allowed_in": "Raman", "gruneisen_parameter": 1.72, "slope_cm-1_per_GPa": 1.6, "kinetic_energy_and_motion": "Fe 99%"}, {"frequency_cm-1": 244, "symmetry": "Au", "allowed_in": "neither Raman nor infrared", "gruneisen_parameter": 2.09, "slope_cm-1_per_GPa": 2.2, "kinetic_energy_and_motion": "Fe 100%"}, {"frequency_cm-1": 257, "symmetry": "B3u", "allowed_in": "infrared", "gruneisen_parameter": 1.53, "slope_cm-1_per_GPa": 1.7, "kinetic_energy_and_motion": "Fe 86%"}, {"frequency_cm-1": 266, "symmetry": "B1g", "allowed_in": "Raman", "gruneisen_parameter": 1.94, "slope_cm-1_per_GPa": 2.2, "kinetic_energy_and_motion": "Fe 99%"}, {"frequency_cm-1": 269, "symmetry": "Ag", "allowed_in": "Raman", "gruneisen_parameter": 1.64, "slope_cm-1_per_GPa": 1.9, "kinetic_energy_and_motion": "Fe 100%"}, {"frequency_cm-1": 283, "symmetry": "B2g", "allowed_in": "Raman", "gruneisen_parameter": 1.87, "slope_cm-1_per_GPa": 2.2, "kinetic_energy_and_motion": "Fe 100%"}, {"frequency_cm-1": 315, "symmetry": "B2g", "allowed_in": "Raman", "gruneisen_parameter": 1.48, "slope_cm-1_per_GPa": 2.0, "kinetic_energy_and_motion": "Fe 98%"}, {"frequency_cm-1": 451, "symmetry": "Au", "allowed_in": "neither Raman nor infrared", "gruneisen_parameter": 1.55, "slope_cm-1_per_GPa": 3.0, "kinetic_energy_and_motion": "B 100%"}, {"frequency_cm-1": 475, "symmetry": "B2u", "allowed_in": "infrared", "gruneisen_parameter": 1.61, "slope_cm-1_per_GPa": 3.2, "kinetic_energy_and_motion": "B 84%, Fe 16%"}, {"frequency_cm-1": 499, "symmetry": "B3u", "allowed_in": "infrared", "gruneisen_parameter": 1.57, "slope_cm-1_per_GPa": 3.3, "kinetic_energy_and_motion": "B 90%"}, {"frequency_cm-1": 517, "symmetry": "B1u", "allowed_in": "infrared", "gruneisen_parameter": 1.68, "slope_cm-1_per_GPa": 3.7, "kinetic_energy_and_motion": "B 80%, Fe 20%"}, {"frequency_cm-1": 547, "symmetry": "Ag", "allowed_in": "Raman", "gruneisen_parameter": 0.93, "slope_cm-1_per_GPa": 2.1, "kinetic_energy_and_motion": "B 99%"}, {"frequency_cm-1": 569, "symmetry": "B3u", "allowed_in": "infrared", "gruneisen_parameter": 1.48, "slope_cm-1_per_GPa": 3.6, "kinetic_energy_and_motion": "B 80%, Fe 20%"}, {"frequency_cm-1": 571, "symmetry": "B1u", "allowed_in": "infrared", "gruneisen_parameter": 1.12, "slope_cm-1_per_GPa": 2.7, "kinetic_energy_and_motion": "B 97%"}, {"frequency_cm-1": 597, "symmetry": "B2g", "allowed_in": "Raman", "gruneisen_parameter": 1.12, "slope_cm-1_per_GPa": 2.8, "kinetic_energy_and_motion": "B 100%"}, {"frequency_cm-1": 645, "symmetry": "Ag", "allowed_in": "Raman", "gruneisen_parameter": 1.21, "slope_cm-1_per_GPa": 3.3, "kinetic_energy_and_motion": "B 100%; stretches B–B"}, {"frequency_cm-1": 646, "symmetry": "B2g", "allowed_in": "Raman", "gruneisen_parameter": 1.19, "slope_cm-1_per_GPa": 3.3, "kinetic_energy_and_motion": "B 98%; stretches B–B"}, {"frequency_cm-1": 785, "symmetry": "B1g", "allowed_in": "Raman", "gruneisen_parameter": 0.91, "slope_cm-1_per_GPa": 3.0, "kinetic_energy_and_motion": "B 99%; stretches B–B"}, {"frequency_cm-1": 799, "symmetry": "B3g", "allowed_in": "Raman", "gruneisen_parameter": 0.84, "slope_cm-1_per_GPa": 2.9, "kinetic_energy_and_motion": "B 100%; stretches B–B"}], "bulk_modulus_GPa": 236, "percent_change_of_axes_for_1_percent_of_volume": {"a": 0.4, "b": 0.25, "c": 0.34}}, "measured": ["Measured: bulk modulus 248 GPa (powder, X-ray diffraction in a diamond anvil cell to 24 GPa)."], "ground_state": {"method": "r²SCAN", "program": "dft", "energy_above_hull_meV_per_atom": 20, "magnetic_order": "antiferromagnetic"}, "notes_on_the_results": {"notes": ["In frozen waves, with the same functional and other k-points, the mode nearest to the one at 517 cm⁻¹ lies at 538, so that frequency is doubtful.", "If it's really a metal, free electrons largely hide the infrared lines.", "A separate calculation of its harmonic spectrum, by frozen waves, found no imaginary mode at its own wavevectors.", "The remaining notes are on the crystal's structure and ground state.", "The crystal lies 20 meV per atom above another structure of this formula, one from the Materials Project in space group Cmcm.", "In its magnetic order, a distortion strains the crystal by up to 0.3% and shifts atoms by up to 0.04 Å, which is averaged out in the structure that is given."]}, "run_times": {"this_property": ["r²SCAN relaxation in a fixed cell, 7 runs (16 atoms, 648 k-points, spin-polarised): from 24 s (2 steps) to 55 s (6 steps) on 16 vCPUs, summing to 5.4 min.", "r²SCAN finite-difference Γ-point phonons with their ground state, 3 runs (16 atoms, 648 k-points, spin-polarised): 35 to 41 min each on 16 vCPUs, summing to 1.9 h.", "Together these used 32 vCPU-hours."]}}